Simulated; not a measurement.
{"formula": "Be3Fe4Si3O12Se", "space_group": "P2", "property": "effective masses", "method": {"name": "r²SCAN+U without spin–orbit coupling or phonons, as the bare bands' conductivity masses, averaged over each edge's carriers at 300 K", "program": "The DFT code and BoltzTraP2 26.3.1"}, "notes": ["A carrier's mass is the harmonic mean over directions.", "The distance to the next band is the least at one k-point, among the states within 0.1 eV of the edge.", "The moments are held in their order, which a real crystal may have lost at 300 K. Another order, even of nearly the same energy, can halve or double a heavy mass.", "Values are capped at 50 mₑ. A heavier mass is only rough, and the interpolation's noise can make it far too light.", "These masses can depend strongly on the U, and with the same U two codes differed by a quarter in one of our tests. Real carriers in such a crystal may hop as small polarons, which are left out.", "Coordinates of k are in the reciprocal axes of the conventional cell.", "The remaining notes are on the crystal's structure and ground state.", "In our tests on oxides, the gap in r²SCAN with a U missed measured ones by 0.5 eV on average, and was about as often too wide as too narrow.", "r²SCAN+U can choose the wrong magnetic order, or give one to a crystal that really has none.", "With a U, an order of the d orbitals can distort a crystal far more than it really does."], "caution": "Some of these results are doubtful; see the notes after them.", "values": {"electron_mass_mₑ": "over 50", "electron_masses_by_direction_mₑ": {"along c": "over 50", "along b": "over 50", "along a": "over 50"}, "electron_density_of_states_mass_mₑ": 22, "effective_density_of_conduction_states_at_300_K_per_cm3": 2.6e+21, "conduction_bottom_at": "zone-boundary point k = (0, 0.5, 0.5)", "distance_to_the_next_conduction_band_of_its_spin_eV": 0.0, "hole_mass_mₑ": 30, "hole_masses_by_direction_mₑ": {"at 2° from [101]": 24, "along b": 29, "at 2° from [10−1]": 43}, "hole_density_of_states_mass_mₑ": 14, "effective_density_of_valence_states_at_300_K_per_cm3": 1.4e+21, "valence_top_at": "zone-boundary point k = (0, 0.5, 0.5)", "distance_to_the_next_valence_band_of_its_spin_eV": 0.0}, "structure": {"cell": {"a": 8.254, "b": 8.272, "c": 8.267, "beta": 90.92}, "sites": [["Be", "1a", 0, 0, 0], ["Be", "1a", 0, 0.4995, 0], ["Be", "2e", 0.2501, 0.2511, 0.5014], ["Be", "2e", 0.4969, 0.7502, 0.7497], ["Fe", "2e", 0.1727, 0.93, 0.327], ["Fe", "2e", 0.1746, 0.5782, 0.6779], ["Fe", "2e", 0.3262, 0.0783, 0.8217], ["Fe", "2e", 0.3264, 0.4297, 0.1727], ["Si", "1d", 0.5, 0.4986, 0.5], ["Si", "1d", 0.5, 0.9987, 0.5], ["Si", "2e", 0.0035, 0.2506, 0.75], ["Si", "2e", 0.25, 0.7514, 0.9983], ["O", "2e", 0.0838, 0.3904, 0.1436], ["O", "2e", 0.0847, 0.1073, 0.8598], ["O", "2e", 0.1349, 0.1665, 0.3648], ["O", "2e", 0.1389, 0.6096, 0.9165], ["O", "2e", 0.1434, 0.891, 0.0855], ["O", "2e", 0.1472, 0.3348, 0.6462], ["O", "2e", 0.3526, 0.8352, 0.8541], ["O", "2e", 0.3575, 0.3902, 0.4145], ["O", "2e", 0.3606, 0.1089, 0.5832], ["O", "2e", 0.3651, 0.6663, 0.1355], ["O", "2e", 0.4157, 0.6063, 0.6404], ["O", "2e", 0.4157, 0.8899, 0.3574], ["Se", "1b", 0, 0.7529, 0.5], ["Se", "1c", 0.5, 0.2532, 0]], "relaxed_in": "r²SCAN+U (U = 2.5 eV on Fe)", "starting_structure": "a measured one from the Crystallography Open Database"}, "ground_state": {"method": "r²SCAN+U", "program": "dft", "energy_above_hull_meV_per_atom": 0, "magnetic_order": "antiferromagnetic"}, "notes_on_the_results": {"notes": ["Electrons, whose edge lies at the zone-boundary point k = (0, 0.5, 0.5): 82 mₑ along c, 94 along b and 150 along a, with a harmonic mean of 100. Their density-of-states mass, with all bands and valleys, is 22.0 mₑ. At the edge's own wavevector, the next band of its spin lies 0.05 eV higher. Among the states within 0.1 eV of the edge, that vertical distance falls to zero.", "HSE06 puts the conduction bottom at Γ, so the electrons' masses may differ from these.", "The remaining notes are on the crystal's structure and ground state.", "The crystal's structure is within 0.1 Å of space group Ccc2.", "The crystal's relaxation began in space group P-43n with 46 atoms in the primitive cell, and didn't keep that symmetry."], "on_the_method": {"known_error": "We have no test on magnets or on bands as narrow as its electrons' and holes', whose masses depend strongly on the functional and the U, and whose real carriers often hop as small polarons."}}, "run_times": {"this_property": ["r²SCAN+U single point with band energies, 5 runs (46 atoms, 90 k-points, spin-polarised): from 1.9 min (bands at 7 k-points) to 9.6 min (bands at 320 k-points) on 16 vCPUs (AMD EPYC), summing to 28 min.", "BoltzTraP2, band interpolation and Boltzmann transport (46 atoms, 26 bands, 211 irreducible k-points): 8 s on 4 vCPUs (AMD EPYC).", "Together these used 7.5 vCPU-hours."]}}